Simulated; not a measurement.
{"formula": "BaZn2(PO4)2", "space_group": "P2_1/c", "property": "point defect", "of": {"defect": "La on Ba's site"}, "method": {"name": "HSE06 supercell at one k-point, with the atoms held where r²SCAN left them after a search in PBEsol, and corrected for its size", "program": "VASP 6.6.1, with our DFT code for the band gap and the permittivities, and pydefect 0.10.1 for the correction", "known_error": "Twenty donors' levels were 0.13 eV from measured ones on average, but the eight deeper than 0.1 eV were 0.3 off and the worst 1.2."}, "notes": ["Charges from +1 to −1 were calculated, in a supercell of 104 atoms whose images lie 12.4 Å apart. There, at one mean-value k-point, away from Γ, VASP relaxed eleven defect structures with PBEsol, and then, with r²SCAN, the best at each charge that the defect held. A relaxation stops, often at its first step in the second functional, once it is predicted to gain under 4 meV more in the first or 8 meV in the second, and that gain is counted. One that runs out of steps may have up to 50 meV left. The size correction (after Kumagai and Oba) uses a static permittivity of 6.7 to 7.2 by axis.", "Only the nearest neighbours are listed, so longer bonds may be left out.", "The remaining notes are on the crystal's structure and ground state.", "The gap in r²SCAN is typically 20 to 30% too narrow, by our tests."], "caution": "Some of these results are doubtful; see the notes after them.", "values": {"host_band_gap_eV": 6.11, "stable_charges": null, "transition_levels": [{"charges": "+1/0", "above_valence_band_eV": null, "below_conduction_band_eV": null}]}, "structure": {"cell": {"a": 8.594, "b": 9.773, "c": 9.141, "beta": 91.41}, "sites": [["Ba", "4e", 0.2466, 0.0843, 0.1041], ["Zn", "4e", 0.085, 0.6814, 0.0586], ["Zn", "4e", 0.4271, 0.0745, 0.7102], ["P", "4e", 0.0578, 0.0888, 0.742], ["P", "4e", 0.4528, 0.7029, 0.0734], ["O", "4e", 0.0058, 0.0513, 0.3076], ["O", "4e", 0.045, 0.6328, 0.6294], ["O", "4e", 0.0521, 0.1921, 0.6159], ["O", "4e", 0.226, 0.0799, 0.8042], ["O", "4e", 0.297, 0.6528, 0.0096], ["O", "4e", 0.4216, 0.1933, 0.5443], ["O", "4e", 0.4446, 0.6462, 0.6237], ["O", "4e", 0.4947, 0.1111, 0.2962]], "relaxed_in": "r²SCAN", "starting_structure": "a measured one from the Crystallography Open Database"}, "ground_state": {"method": "r²SCAN", "program": "our DFT code", "energy_above_hull_meV_per_atom": 0, "magnetic_order": "none"}, "notes_on_the_results": {"notes": ["VASP then ran HSE06 on two of the defect's structures and on the perfect cell, with the atoms held. Those are the states that were stable in r²SCAN or might become so, with any other spin that lay lowest in PBEsol but that neither of the two could hold, and the hybrid hasn't tested any other charge. The valence-band top is the perfect cell's highest level, moved by r²SCAN's step from its k-point to the true top, and the gap of 6.1 eV is HSE06's by our DFT code.", "The study in r²SCAN has these doubts. At a charge of 0 the electron settles on La, whose empty 4f levels r²SCAN puts too low, so that charge's energy and levels aren't settled. The hybrid ran only on its structures, so a level beside a charge of 0 isn't settled here either.", "As the Fermi level rises through the gap, the defect's charge seems to go from +1 to 0. (+1/0) isn't settled: at a charge of 0, the study in r²SCAN, with self-interaction taken out, traps its electron, and the hybrid binds it less than that study does, and by under 0.6 eV if at all, on a structure from that study. It isn't known whether the defect can turn negative.", "Counting from the valence-band top, the study from r²SCAN's energies, in the same gap, has (+1/0) at 3.93 eV. That study's energy at a charge of 0 isn't plain r²SCAN's, whose self-interaction tends to spread a carrier. The trapped electron's energy is taken from its orbital, as calculated in the same structure without that carrier. Not all of that study's levels are settled.", "At a charge of +1, it has 8 O at 2.52 to 3.23 Å, where Ba had 8 O at 2.71 to 3.29 Å.", "With self-interaction taken out, the study in r²SCAN traps an electron 2.18 eV from the conduction-band bottom, at a charge of 0. Methods can differ by half an eV or more on such a carrier, even on one structure.", "Where La has a partly filled d or f shell, its levels are less sure, since its structures and spins come from semilocal functionals, and a hybrid too can misplace such a shell. At a charge of −1 the extra electrons spread widely from each of the search's usual starting structures that settled in PBEsol, whose conduction band lies too low. So four distorted starting structures were relaxed again at a k-point where that band lies 0.47 eV higher. The lowest structure that kept those electrons localised was relaxed in r²SCAN at the usual k-point, and kept them there too.", "These further numbers aren't settled. A state at a charge of 0 isn't counted, since a carrier is bound less than in r²SCAN with its self-interaction taken out. If it is counted, then by HSE06's own states, at +1 and 0, (+1/0) lies 0.02 eV below the conduction-band bottom.", "No starting structure put a second electron into the first one's distortion, so a state with two may lie lower than any here, which would deepen its level or add one.", "HSE06 often makes so wide a gap too narrow, by a few tenths of an eV or, in the widest, by over 2 eV, so levels may lie further from one edge or both than is given, and one just inside the true gap may be missed."]}, "run_times": {"this_property": ["Our DFT code, r²SCAN single point (52 atoms, 16 k-points): 14 s on 16 vCPUs (AMD EPYC).", "Our DFT code, HSE06 single point (52 atoms, 8 k-points): 2.9 min on 32 vCPUs (AMD EPYC).", "Our DFT code, r²SCAN single point with band energies (52 atoms, 36 k-points, bands at 4 k-points): 22 s on 16 vCPUs (AMD EPYC).", "Our DFT code, r²SCAN DFPT Γ-point phonons, permittivity and Born charges with their ground state (52 atoms, 16 k-points, further k-points of its own for the field's response): 4.6 min on 16 vCPUs (AMD EPYC).", "pydefect, finite-size charge corrections, 18 runs: 2 to 4 s each on 4 vCPUs (AMD EPYC), summing to 48 s.", "Its runs, timed or not, include those on the perfect crystal, and the semilocal search for the defect's structures."]}}